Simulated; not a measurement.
{"material": "amorphous Sb₃₅Ge₁₅Se₅₀", "nominal_atomic_percent": {"Ge": 15.0, "Sb": 35.0, "Se": 50.0}, "how_its_cells_were_made": "A learned potential (a NEP) cooled 6 melts of about 100 atoms (starting temperature 1200 K) at 0.7 K/ps, under 0.3 GPa, and another, PET-MAD, annealed them. VASP, in r²SCAN+rVV10 without spin, then relaxed each glass's atoms and volume at 0 K. The melts were cooled under a load, which was chosen to bring six trial glasses near their measured densities. So fast a quench leaves more disorder than a real glass has, and the composition may really crystallise or unmix.", "cell": "Number 4 of 6. One cell's values scatter about the glass's.", "atoms_in_the_cell": {"Ge": 15, "Sb": 36, "Se": 51}, "structure": {"method": "A learned potential's quench, last relaxed in r²SCAN+rVV10 by our DFT code.", "cubic_cell_side_angstrom": 14.42, "positions_angstrom": {"Ge": [[10.07, 13.02, 4.99], [12.03, 6.87, 10.27], [10.52, 2.82, 13.32], [2.59, 5.06, 1.72], [11.04, 3.33, 9.45], [8.36, 1.69, 13.18], [4.88, 5.06, 10.55], [10.38, 2.06, 7.38], [12.47, 13.05, 12.76], [12.49, 10.66, 5.77], [9.17, 12.84, 11.9], [10.68, 3.92, 2.56], [7.24, 7.8, 5.19], [3.32, 8.86, 11.18], [12.0, 2.2, 11.45]], "Sb": [[1.36, 5.28, 9.82], [9.09, 8.81, 11.47], [3.48, 12.06, 12.15], [4.37, 9.1, 2.32], [3.42, 12.43, 9.24], [5.8, 11.33, 3.69], [10.22, 5.38, 12.63], [5.15, 1.17, 0.49], [2.5, 2.52, 5.29], [12.04, 4.38, 4.88], [0.47, 1.9, 3.25], [7.54, 5.49, 13.83], [8.78, 6.09, 7.67], [7.66, 1.14, 3.63], [8.07, 0.65, 7.77], [2.88, 4.28, 12.12], [3.86, 2.2, 8.57], [6.51, 10.04, 11.17], [13.82, 4.14, 0.18], [12.84, 9.37, 0.84], [0.3, 9.12, 3.08], [2.04, 9.44, 6.24], [1.82, 2.61, 0.82], [3.23, 6.91, 13.2], [12.12, 11.99, 1.88], [8.11, 10.49, 7.57], [1.79, 14.39, 11.72], [6.79, 2.56, 6.07], [10.47, 11.03, 10.18], [5.59, 4.84, 3.39], [14.32, 2.3, 7.91], [12.48, 1.64, 5.76], [10.98, 8.12, 2.67], [14.42, 9.35, 9.15], [2.54, 12.95, 2.54], [7.66, 10.66, 0.63]], "Se": [[7.5, 8.4, 8.99], [9.52, 7.87, 5.83], [7.62, 0.31, 0.55], [11.88, 8.84, 8.6], [11.04, 5.87, 1.2], [0.29, 11.21, 6.99], [6.92, 11.96, 9.36], [3.65, 12.27, 4.81], [13.95, 11.64, 3.79], [12.86, 7.74, 4.4], [0.89, 13.14, 9.65], [1.22, 6.7, 0.55], [11.78, 2.31, 0.92], [14.13, 13.22, 14.35], [8.23, 0.51, 11.13], [10.05, 11.06, 3.65], [14.1, 4.37, 3.13], [9.57, 9.25, 14.1], [6.3, 6.63, 11.75], [7.05, 12.09, 12.92], [10.34, 0.54, 3.68], [3.61, 6.37, 8.99], [6.37, 6.07, 6.55], [8.35, 3.44, 2.33], [14.07, 3.09, 12.06], [6.11, 3.51, 9.22], [9.4, 3.91, 6.1], [3.09, 5.46, 4.05], [9.1, 4.28, 10.48], [0.65, 7.54, 7.35], [4.96, 2.09, 2.94], [12.38, 14.37, 10.76], [10.41, 13.41, 13.9], [4.76, 13.06, 1.21], [1.67, 10.24, 12.26], [0.95, 4.21, 6.5], [3.28, 9.83, 8.67], [11.59, 12.84, 6.77], [0.03, 7.18, 11.1], [2.32, 10.66, 1.4], [6.56, 3.24, 13.0], [7.86, 13.17, 5.9], [5.0, 0.64, 6.83], [1.58, 0.6, 6.91], [4.16, 0.8, 10.75], [12.32, 5.12, 8.51], [5.62, 9.15, 0.03], [12.47, 10.85, 11.8], [6.91, 7.54, 2.93], [4.8, 5.57, 0.95], [5.97, 9.77, 5.96]]}}, "density": {"method": "The volume that VASP's r²SCAN+rVV10 gave after the learned potential's quench.", "known_error": "It was about 4% under the measured density in 32 chalcogenide glasses and films.", "g_per_cm3": 5.26}, "thermal_conductivity": {"method": "Calculated by the harmonic theory of Allen and Feldman, in r²SCAN+rVV10 without spin, by our plane-wave PAW DFT code. That relaxed the cell's atoms again at its volume, to 0.003 eV/Å, and found its force constants by perturbation theory, at 300 eV and Γ. They were interpolated to 4×4×4 wavevectors, with the long-ranged forces of the Born charges. A mode's diffusivity sums its couplings to the others by the heat flux, and we gave that sum's delta function a Gaussian's standard deviation of 0.36 meV, which is four spacings of the lower half of the modes. The modes have Bose–Einstein statistics, and the structure is frozen at every temperature. Anharmonicity, the long free paths of sound waves, any electrons' heat and a film's interfaces are left out.", "known_error": "It usually reads low, and it failed its check on changes. For about 35 chalcogenide glasses and films at room temperature, it gave a median of about 0.75 of the measured value, and 0.6 to 1.15 for eight in ten. Most bulk selenides read about 0.7, as did Ge₂Sb₂Te₅, the best-measured film, while one laboratory's films and two Te-rich glasses mostly read high. It followed the changes among bulk Ge–Ga–Se glasses, but among like tellurides it did worse than assuming none. Other temperatures are unchecked, and many such glasses soften or crystallise below 600 K.", "at_300_k_w_per_m_k": 0.156, "along_x_y_and_z_at_300_k_w_per_m_k": [0.146, 0.152, 0.169], "by_temperature_w_per_m_k": {"100 K": 0.141, "150 K": 0.15, "200 K": 0.153, "250 K": 0.155, "300 K": 0.156, "400 K": 0.157, "500 K": 0.157, "600 K": 0.157}}, "dielectric_response": {"method": "Perturbation theory in r²SCAN+rVV10 by our DFT code, on one shifted k-point, with the ions' part from the harmonic modes at Γ. One soft mode can dominate that part in a cell.", "known_error": "These weren't checked against measurements, and defect levels in a quenched cell's gap can inflate them. In 99 chalcogenide cells the electronic constant was a median 6% above that of a method in VASP, and the static one 9%. In this cell, the program warned that the k-points may be too few for this response.", "electronic_dielectric_constant": 12.9, "static_dielectric_constant": 30.5, "mean_born_charges_e": {"Ge": 2.18, "Sb": 2.12, "Se": -2.14}}, "run_times": ["r²SCAN+rVV10 relaxation, perturbation theory with a field and Allen–Feldman sums in our DFT code (102 atoms): 1,306 s on 16 vCPUs (AMD EPYC)."]}